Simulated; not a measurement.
{"material": "amorphous SiO₂/largely crystalline HfO₂ with an oxide layer of 50% Ta and 50% Y, at 3.6×10¹⁴ cations/cm²", "family": "thinner and thicker dipole layers between amorphous silica and largely crystalline hafnia", "design": {"dopant": "Y", "codopant": "Ta", "share": 50, "cations": 4}, "added_cations_1e14_per_cm2": {"Ta": 1.81, "Y": 1.81}, "method": "Learned potentials made this structure. NEP89 quenched the two films, and PET-MAD relaxed them, and then, with every mass set to 25 u, melted the middle of the stack at 5000 K, held it at 3200 K for 4.5 ps, cooled it to 1400 K in 9 ps and then to 100 K, and relaxed it. r²SCAN at 500 eV (PAW, Γ point, dipole correction) then relaxed it for up to 12 steps, towards 0.12 eV/Å. Atoms tagged 0 stayed where the potentials put them, and those tagged 2 moved as one body. The undoped stacks' and crystalline oxides' values were calculated beforehand in the DFT code, with the same PAW files. A threshold shift is the vacuum step of a blank, which is the same stack with a layer of HfO₂, less this stack's. The blank's layer has as many cations as this one. What HSE06 adds to the blank is taken from a blank with eight. No cell was tested for whether bonds still join the silica to the hafnia.", "check_against_measurements": "At this dose the method failed its check. With La, Al and Y, mean shifts from the blank were 0.165 V off, where predicting no shift gives 0.166, though the three came out in the measured order. From the stack with no layer, which wasn't the check's zero, they were 0.05 V off. The measured values were interpolated or scaled from other doses, and the other elements and quantities are unchecked at this one. Measured with Ta alone, in other stacks: about +0.1 V from a cap of unknown dose (Sato et al., VLSI Symposium 2008). Measured with Y alone, in other stacks: −0.14 V for 0.1 nm of its oxide, and −0.22 V for 0.7 nm (Zheng et al., IEEE Transactions on Electron Devices, 2022).", "limits": "There is no silicon channel, gate metal or fixed charge, and the layer was put at the interface by hand. The potentials have no explicit long-range electrostatics. PET-MAD's energies favour large dipoles more than r²SCAN's do, so it probably exaggerates differences between layers. The slab's free faces can set its gap. The melt's height is fixed by an assumed volume for each oxide, which the added thickness mostly repeats.", "note": "This is one small glass. Its step scatters from glass to glass by 0.6 to 1.2 V, depending on the layer, so only the mean of many is a prediction. A state's shares are as the DFT code divides it among the atoms, and another division would give other shares.", "zero_of_the_shifts": "The blank only adds HfO₂ to HfO₂, which should shift nothing, yet its vacuum step lies 0.21 ± 0.05 V from that of the stack with no layer, for an unknown cause. So the zero of these shifts is unsure by about that much, and those from the blank were mostly more negative than the measured ones. This layer's mean shift is negative from the blank and positive from the stack with no layer, so the calculation doesn't show which way it moves a threshold.", "threshold_shift_of_all_cells_V": {"mean": -0.13, "standard_error": 0.082, "cells": 127, "mean_from_the_stack_with_no_layer": 0.084}, "r2SCAN": {"vacuum_step_hafnia_less_silica_eV": -0.56, "slab_gap_eV": 3.432, "highest_filled_state_shares": {"O": 0.96, "Si": 0.0, "Hf": 0.04, "Y": 0.0, "Ta": 0.0}, "lowest_empty_state_shares": {"O": 0.36, "Si": 0.0, "Hf": 0.19, "Y": 0.0, "Ta": 0.44}, "threshold_shift_V": -1.101, "largest_force_left_eV_per_angstrom": 0.083, "dopants": {"Ta": {"effective_coordination_number": 4.7, "oxygen_bond_angstrom": 1.946, "share_of_its_oxygens_on_Si": 0.1, "share_of_its_oxygens_on_Hf": 1.0}, "Y": {"effective_coordination_number": 4.81, "oxygen_bond_angstrom": 2.275, "share_of_its_oxygens_on_Si": 0.55, "share_of_its_oxygens_on_Hf": 0.64}}, "Si_O_Si_bridges": 43, "oxygens_on_one_Si": 10, "O_O_bonds": 0}, "structure_from_the_learned_potentials": {"cell_angstrom": [10.5, 10.5, 28.0], "elements": "O Si O O O O Si O O O Si O O O Si O O Si O Si O Si O O O Si O Si Si O Si Si O O O O Si O O O O O Si O O O O O Si Si Si Si O O O O O O O O Si O O Si Si Si O O Si O Si O O Hf O Hf Hf Hf Hf O Hf O Hf Hf O O Hf O Hf O Hf O Hf O O Hf O O O Hf O Hf O O O O O O O O O O Hf O O O O O O O O O O O Hf Hf Hf O Hf O O Hf O O O O Hf O Hf O Hf O O O Y O O Ta O O O Ta Y O O O", "tags": "010100001001101001000101011101000010001111011110110101011011111010010011112211221221121212112222111112212221122121222111122212211112121112222121111111111111", "positions_angstrom": [[2.121, 7.28, 5.267], [6.588, 8.397, 9.926], [10.264, 1.556, 8.002], [5.26, 4.529, 11.238], [2.691, 8.242, 7.756], [8.355, 8.876, 6.821], [4.831, 10.38, 6.151], [0.05, 10.174, 6.041], [5.676, 7.71, 14.82], [6.27, 8.581, 8.389], [0.687, 0.964, 6.778], [1.334, 6.107, 16.421], [1.527, 2.734, 9.961], [10.127, 7.461, 5.638], [0.947, 8.975, 12.648], [0.096, 8.623, 8.054], [5.405, 4.219, 6.417], [5.15, 5.8, 10.246], [1.073, 3.748, 7.607], [0.381, 2.865, 8.761], [3.674, 9.359, 5.572], [9.19, 3.544, 11.162], [3.021, 3.514, 5.744], [8.133, 8.725, 10.243], [0.8, 4.905, 5.283], [5.997, 6.096, 14.814], [3.535, 4.815, 16.68], [2.06, 1.292, 13.54], [0.868, 6.426, 5.851], [5.362, 2.721, 15.613], [1.425, 3.586, 6.031], [3.498, 0.993, 8.373], [4.831, 1.484, 5.676], [4.603, 10.494, 7.743], [5.682, 1.344, 11.709], [6.742, 6.724, 6.66], [9.913, 8.779, 6.592], [4.023, 2.496, 7.975], [3.643, 0.704, 10.007], [1.933, 4.998, 11.437], [7.042, 2.071, 13.658], [8.627, 4.962, 11.738], [6.857, 8.356, 6.903], [3.75, 6.597, 10.55], [1.895, 7.71, 12.163], [9.645, 3.587, 9.592], [6.277, 6.944, 10.554], [1.055, 6.288, 7.469], [2.224, 6.576, 11.046], [8.503, 6.012, 13.007], [1.317, 7.613, 8.359], [8.703, 8.949, 11.727], [0.813, 2.128, 5.628], [10.272, 9.211, 11.551], [2.126, 0.716, 7.521], [2.562, 2.511, 12.459], [3.672, 9.564, 16.442], [6.137, 9.443, 5.907], [8.141, 2.305, 11.336], [1.276, 7.081, 9.852], [4.684, 0.101, 11.135], [0.039, 3.218, 12.04], [2.645, 7.69, 18.178], [5.452, 5.758, 7.03], [7.282, 1.272, 12.253], [3.242, 7.932, 6.239], [4.287, 6.706, 6.423], [5.735, 9.593, 10.527], [4.372, 2.923, 6.432], [5.309, 5.519, 8.637], [1.553, 3.411, 11.466], [8.419, 7.582, 12.576], [4.546, 2.308, 18.106], [7.33, 1.741, 15.732], [2.614, 3.517, 20.712], [4.364, 4.932, 21.198], [10.397, 4.223, 15.276], [5.267, 4.076, 17.49], [4.364, 10.179, 21.211], [6.118, 6.044, 20.918], [7.925, 6.511, 17.617], [9.613, 3.514, 20.716], [0.864, 4.929, 21.198], [4.099, 9.222, 14.306], [6.548, 8.114, 17.605], [2.614, 0.792, 20.915], [9.692, 3.734, 18.418], [4.363, 8.805, 22.683], [9.616, 9.784, 18.529], [7.86, 3.556, 22.671], [4.183, 1.132, 16.378], [4.687, 5.259, 14.264], [9.615, 2.263, 22.3], [2.613, 8.765, 20.728], [4.36, 3.56, 22.669], [0.865, 10.177, 21.211], [8.206, 10.413, 16.058], [4.321, 5.074, 18.98], [2.328, 0.951, 17.261], [0.465, 1.341, 16.526], [5.799, 10.22, 14.822], [7.866, 4.929, 21.201], [0.863, 6.363, 22.729], [9.356, 7.858, 18.023], [4.364, 1.12, 22.728], [6.111, 3.519, 20.714], [6.111, 8.767, 20.728], [0.699, 3.368, 16.946], [9.79, 1.61, 18.155], [0.864, 1.119, 22.73], [0.867, 3.558, 22.669], [7.069, 5.58, 13.704], [2.614, 7.51, 22.307], [7.124, 2.739, 17.679], [7.869, 6.363, 22.732], [9.614, 0.786, 20.92], [6.116, 0.792, 20.918], [1.598, 4.481, 14.217], [0.931, 1.784, 14.566], [1.666, 10.453, 12.724], [1.046, 9.986, 19.119], [9.615, 6.042, 20.914], [9.612, 8.763, 20.726], [4.364, 6.364, 22.727], [2.455, 5.704, 18.252], [7.862, 10.177, 21.213], [6.114, 2.267, 22.298], [9.652, 5.761, 14.104], [2.781, 5.748, 15.024], [0.19, 9.812, 16.757], [0.779, 4.895, 19.047], [2.615, 2.268, 22.297], [6.36, 5.546, 16.341], [2.613, 6.044, 20.913], [2.968, 7.641, 14.55], [4.302, 10.25, 19.044], [6.223, 1.292, 18.83], [7.864, 1.118, 22.733], [9.616, 7.51, 22.307], [0.864, 8.805, 22.683], [6.116, 7.512, 22.309], [9.1, 2.621, 15.512], [7.859, 8.804, 22.685], [7.782, 10.481, 19.101], [10.382, 7.76, 15.849], [3.397, 0.918, 14.432], [9.291, 5.148, 16.815], [2.764, 9.564, 18.245], [8.009, 5.022, 18.994], [5.999, 0.402, 17.082], [4.117, 9.792, 12.401], [6.868, 9.029, 16.028], [5.195, 3.411, 13.032], [8.151, 7.651, 15.665], [0.314, 8.671, 14.057], [7.936, 10.29, 12.36]]}, "structure_after_r2SCAN": {"cell_angstrom": [10.5, 10.5, 28.0], "elements": "O Si O O O O Si O O O Si O O O Si O O Si O Si O Si O O O Si O Si Si O Si Si O O O O Si O O O O O Si O O O O O Si Si Si Si O O O O O O O O Si O O Si Si Si O O Si O Si O O Hf O Hf Hf Hf Hf O Hf O Hf Hf O O Hf O Hf O Hf O Hf O O Hf O O O Hf O Hf O O O O O O O O O O Hf O O O O O O O O O O O Hf Hf Hf O Hf O O Hf O O O O Hf O Hf O Hf O O O Y O O Ta O O O Ta Y O O O", "tags": "010100001001101001000101011101000010001111011110110101011011111010010011112211221221121212112222111112212221122121222111122212211112121112222121111111111111", "positions_angstrom": [[2.121, 7.28, 5.267], [6.625, 8.456, 9.918], [10.264, 1.556, 8.002], [5.241, 4.616, 11.238], [2.691, 8.242, 7.756], [8.355, 8.876, 6.821], [4.831, 10.38, 6.151], [0.05, 10.174, 6.041], [5.715, 7.961, 14.676], [6.27, 8.581, 8.389], [0.687, 0.964, 6.778], [1.395, 6.387, 16.284], [1.508, 2.768, 9.961], [10.127, 7.461, 5.638], [0.976, 9.149, 12.532], [0.096, 8.623, 8.054], [5.405, 4.219, 6.417], [5.172, 5.874, 10.238], [1.073, 3.748, 7.607], [0.381, 2.865, 8.761], [3.674, 9.359, 5.572], [9.183, 3.74, 11.062], [3.021, 3.514, 5.744], [8.162, 8.885, 10.127], [0.8, 4.905, 5.283], [6.029, 6.35, 14.638], [3.607, 5.134, 16.557], [2.087, 1.459, 13.45], [0.868, 6.426, 5.851], [5.383, 3.032, 15.418], [1.425, 3.586, 6.031], [3.498, 0.993, 8.373], [4.831, 1.484, 5.676], [4.603, 10.494, 7.743], [5.699, 1.442, 11.603], [6.742, 6.724, 6.66], [9.913, 8.779, 6.592], [4.023, 2.496, 7.975], [3.629, 0.724, 9.989], [1.971, 5.109, 11.367], [7.046, 2.285, 13.519], [8.65, 5.189, 11.572], [6.857, 8.356, 6.903], [3.789, 6.72, 10.521], [1.922, 7.845, 12.117], [9.665, 3.693, 9.504], [6.334, 6.992, 10.532], [1.055, 6.288, 7.469], [2.265, 6.689, 11.023], [8.542, 6.252, 12.838], [1.317, 7.613, 8.359], [8.774, 9.172, 11.585], [0.813, 2.128, 5.628], [10.35, 9.398, 11.38], [2.126, 0.716, 7.521], [2.566, 2.677, 12.386], [3.736, 9.915, 16.359], [6.137, 9.443, 5.907], [8.114, 2.526, 11.207], [1.267, 7.132, 9.855], [4.714, 0.173, 11.097], [0.012, 3.415, 11.978], [2.638, 8.076, 18.04], [5.452, 5.758, 7.03], [7.296, 1.471, 12.127], [3.242, 7.932, 6.239], [4.287, 6.706, 6.423], [5.742, 9.624, 10.527], [4.372, 2.923, 6.432], [5.309, 5.519, 8.637], [1.535, 3.548, 11.413], [8.462, 7.82, 12.431], [4.596, 2.687, 17.944], [7.384, 2.083, 15.584], [2.69, 4.023, 20.542], [4.441, 5.437, 21.028], [10.433, 4.557, 15.129], [5.338, 4.456, 17.396], [4.44, 10.684, 21.041], [6.195, 6.549, 20.748], [7.977, 6.866, 17.423], [9.689, 4.019, 20.546], [0.94, 5.434, 21.028], [4.148, 9.443, 14.284], [6.609, 8.462, 17.403], [2.69, 1.297, 20.745], [9.764, 4.133, 18.276], [4.439, 9.31, 22.513], [9.66, 10.115, 18.404], [7.937, 4.061, 22.5], [4.224, 1.479, 16.257], [4.719, 5.516, 14.1], [9.691, 2.768, 22.13], [2.69, 9.271, 20.558], [4.437, 4.065, 22.499], [0.942, 10.682, 21.041], [8.289, 10.775, 15.902], [4.419, 5.525, 18.826], [2.381, 1.303, 17.151], [0.515, 1.684, 16.434], [5.881, 10.46, 14.636], [7.942, 5.435, 21.031], [0.94, 6.869, 22.559], [9.402, 8.204, 17.898], [4.441, 1.626, 22.558], [6.188, 4.024, 20.544], [6.188, 9.272, 20.558], [0.752, 3.709, 16.804], [9.808, 2.01, 18.014], [0.941, 1.625, 22.56], [0.943, 4.063, 22.498], [7.136, 5.861, 13.575], [2.691, 8.016, 22.137], [7.151, 3.101, 17.512], [7.946, 6.868, 22.561], [9.69, 1.292, 20.75], [6.193, 1.297, 20.747], [1.676, 4.7, 14.116], [0.954, 1.948, 14.46], [1.714, 10.618, 12.638], [1.092, 10.424, 18.97], [9.692, 6.547, 20.743], [9.689, 9.268, 20.556], [4.441, 6.87, 22.557], [2.522, 6.083, 18.093], [7.939, 10.682, 21.043], [6.191, 2.773, 22.128], [9.728, 6.007, 13.889], [2.837, 6.004, 14.894], [0.262, 10.143, 16.647], [0.839, 5.329, 18.883], [2.692, 2.773, 22.127], [6.414, 5.853, 16.175], [2.689, 6.549, 20.743], [2.936, 7.938, 14.545], [4.388, 10.692, 18.882], [6.263, 1.626, 18.641], [7.941, 1.623, 22.563], [9.692, 8.015, 22.137], [0.941, 9.31, 22.513], [6.192, 8.018, 22.139], [9.136, 2.982, 15.331], [7.936, 9.309, 22.514], [7.852, 10.883, 18.931], [10.514, 8.098, 15.776], [3.467, 1.195, 14.304], [9.359, 5.517, 16.654], [2.813, 9.95, 18.163], [8.06, 5.424, 18.828], [6.057, 0.753, 16.885], [4.116, 9.921, 12.369], [6.982, 9.358, 15.828], [5.056, 3.469, 13.02], [8.271, 7.987, 15.498], [0.256, 8.905, 13.904], [8.022, 10.522, 12.21]]}, "run_times": ["melt and quench of 2 cells with the learned potential PET-MAD, 64 runs (156 atoms): 2,221 to 5,518 s each on 4 vCPUs (AMD EPYC, Intel Xeon).", "r²SCAN relaxation, 127 runs (156 atoms): 96 to 543 s each on 16 vCPUs (AMD EPYC, Intel Xeon).", "HSE06 single point, 4 runs (156 atoms): 345 to 803 s each on 16 vCPUs (AMD EPYC, Intel Xeon)."]}